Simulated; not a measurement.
{"formula": "YNiSi2", "space_group": "Cmcm", "property": "surface energy and work function", "of": {"face": "(1 3 1)", "termination": "Ni, with Si at 0.39 Å beneath it as cut"}, "method": {"name": "r²SCAN on a slab", "program": "dft", "known_error": "In our r²SCAN tests, work functions were 0.2 eV too low on average and up to 0.7 (37 faces of 16 crystals), and five elements' mean surface energies within 21% of measurement; compounds' are untested."}, "notes": ["The slab has no spin, so any moment that Ni would take up at the face is left out.", "The surface stress is rough: in our test on one face of a metal, it went from 0.8 to 1.9 N/m with the mesh and the thickness.", "The cut breaks 19.3 Y–Si (3.01 to 3.12 Å), 7.7 Ni–Si (2.30 to 2.32 Å), 7.7 Y–Ni (3.05 Å) and 1.9 Si–Si (2.38 Å) bonds per nm², for the two new faces together.", "The slab is bare and stoichiometric. A learned potential (PET-OMat) chose its cut and starting positions, from which r²SCAN relaxed it. A reconstruction may have been missed, and no other thickness was tried."], "structure": {"cell": {"a": 3.988, "b": 16.358, "c": 3.958}, "sites": [["Y", "4c", 0, 0.1061, 0.25], ["Ni", "4c", 0, 0.3219, 0.25], ["Si", "4c", 0, 0.4597, 0.25], ["Si", "4c", 0, 0.7498, 0.25]], "relaxed_in": "r²SCAN", "starting_structure": "a calculated one from the Materials Project", "slab": {"atoms": 40, "thickness_A": 12.5, "surface_cell": {"a": 5.62, "b": 9.3, "gamma": 81.5}}}, "values": {"surface_energy_J_per_m2": 1.43, "work_function_eV": 4.04, "tensile_surface_stress_averaged_over_directions_N_per_m": 1.2, "outer_atoms_move_out_from_slab_middle_A": {"Ni": -0.32}}, "ground_state": {"method": "r²SCAN", "program": "dft", "energy_above_hull_meV_per_atom": 0, "magnetic_order": "none"}, "run_times": {"this_property": ["The learned potential PET-OMat, first guess at the structure, which DFT may not use (8 atoms): 13 s on 4 vCPUs (AMD EPYC).", "The learned potential PET-OMat, screening and relaxations of candidate slabs, 3 runs (at most 112 atoms): from 18 s (1 face) to 4.2 min (14 faces) on 16 vCPUs, summing to 5.0 min.", "r²SCAN relaxation in a fixed cell (40 atoms, 28 k-points, cell with vacuum, 5 steps): 68 s on 16 vCPUs (Intel Xeon).", "r²SCAN single point (40 atoms, 60 k-points, cell with vacuum): 46 s on 16 vCPUs (AMD EPYC).", "r²SCAN single point, 3 runs (8 atoms): from 24 s (1,666 k-points) to 74 s (1,848 k-points) on 4 vCPUs, summing to 2.6 min.", "r²SCAN relaxation in a fixed cell, 2 runs (cell with vacuum, 5 steps): 29 s (24 atoms, 50 k-points) and 45 s (48 atoms, 30 k-points) on 16 vCPUs (Intel Xeon).", "r²SCAN single point, 2 runs (cell with vacuum): 44 s (24 atoms, 98 k-points) and 81 s (48 atoms, 56 k-points) on 16 vCPUs (Intel Xeon).", "Together these used 2.9 vCPU-hours.", "These runs were for 3 cuts of its faces together."]}}